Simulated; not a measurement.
{"formula": "Nd2ThS5", "space_group": "Pnma", "property": "electric field gradients and quadrupole couplings", "method": {"name": "r²SCAN", "program": "our DFT code", "known_error": "In our tests on 74 crystals, 83 quadrupole couplings of various elements lay typically 10% from the measured ones, and within 25% four times in five, though small ones can be far off."}, "notes": ["The gradients are for atoms at rest. Vzz is the tensor's principal value of largest size. A coupling is the size of eQVzz/h, for the isotope's tabulated quadrupole moment Q (Stone, IAEA, INDC(NDS)-0833, 2021). A site's number counts its element's sites in the structure's order.", "Spin–orbit coupling is left out, which can move the gradients at and beside Th. In our tests it moved some heavy elements' by next to nothing, and Bi's in Bi₂Se₃ by over half.", "We haven't compared a gradient at Th with measurement, so the known error doesn't cover it.", "Any hyperfine field from the 4f moments of Nd is left out.", "The remaining notes are on the crystal's structure and ground state.", "Nd is calculated as trivalent, with its 4f electrons held in the core, so their moment and levels are left out. Its PAW file is pslibrary's, regenerated with an added f projector that was set by agreement with VASP.", "The gap in r²SCAN is typically 20 to 30% too narrow, by our tests.", "The ground state's values with spin–orbit coupling are our DFT code's without it, plus the changes that VASP finds in r²SCAN, since our DFT code can't add it with our PAW files that hold 4f electrons in the core."], "caution": "Some of these results are doubtful; see the notes after them.", "structure": {"cell": {"a": 12.113, "b": 8.243, "c": 7.583}, "sites": [["Nd", "8d", 0.1783, 0.0005, 0.0172], ["Th", "4c", 0.4912, 0.25, 0.0754], ["S", "4c", 0.2165, 0.25, 0.2986], ["S", "4c", 0.3141, 0.25, 0.8265], ["S", "4c", 0.4988, 0.25, 0.4583], ["S", "8d", 0.1011, 0.0423, 0.6607]], "relaxed_in": "r²SCAN", "starting_structure": "a calculated one from the Materials Project"}, "values": {"sites": {"Nd": {"Vzz_1e21_V_per_m2": null}, "Th": {"Vzz_1e21_V_per_m2": 15.5, "asymmetry": 0.39, "isotope": "229Th", "quadrupole_coupling_size_MHz": 1163, "highest_NQR_line_MHz": 339}, "S1": {"Vzz_1e21_V_per_m2": 2.89, "asymmetry": 0.84, "Vzz_axis": "along b", "isotope": "33S", "quadrupole_coupling_size_MHz": 4.86, "highest_NQR_line_MHz": 2.7}, "S2": {"Vzz_1e21_V_per_m2": -3.81, "asymmetry": 0.18, "Vzz_axis": "at 19° to its shortest bond (to Th)", "isotope": "33S", "quadrupole_coupling_size_MHz": 6.4, "highest_NQR_line_MHz": 3.22}, "S3": {"Vzz_1e21_V_per_m2": -3.93, "asymmetry": 0.32, "Vzz_axis": "towards a neighbouring Th", "isotope": "33S", "quadrupole_coupling_size_MHz": 6.59, "highest_NQR_line_MHz": 3.35}, "S4": {"Vzz_1e21_V_per_m2": -3.06, "asymmetry": 0.36, "Vzz_axis": "towards a neighbouring Th", "isotope": "33S", "quadrupole_coupling_size_MHz": 5.14, "highest_NQR_line_MHz": 2.63}}}, "ground_state": {"method": "r²SCAN", "program": "our DFT code", "energy_above_hull_meV_per_atom": 0, "magnetic_order_without_4f_moments": "none"}, "notes_on_the_results": {"notes": ["In 10²¹ V/m², Vzz comes out as +7.38 (asymmetry 0.81) at Nd. That isn't given as a value, since the 4f electrons are frozen as a round shell, which leaves out their own gradient.", "By Löwdin's projections, S2's p orbital along the axis of Vzz holds 1.61 electrons, and the two across it 1.58 each on average; S3's p orbital along the axis of Vzz holds 1.63 electrons, and the two across it 1.58 each on average; S4's p orbital along the axis of Vzz holds 1.56 electrons, and the two across it 1.55 each on average. These counts move charge from anions to cations, so they compare only between sites with like neighbours, and to about 0.03 electron. In our tests an imbalance of under 0.2 electron followed the gradient poorly.", "Where the asymmetry is near 1, Vzz's sign and axis say little."]}, "run_times": {"this_property": ["Our DFT code, r²SCAN single point with electric field gradients (32 atoms, 75 k-points): 23 s on 16 vCPUs (AMD EPYC).", "Our DFT code, r²SCAN single point (32 atoms, 75 k-points): 49 s on 16 vCPUs (AMD EPYC).", "Together these used 19 vCPU-minutes."]}}